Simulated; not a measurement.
{"material": "amorphous Si₆₄B₃₆ oxide", "family": "silicate glasses and oxynitrides", "design": {"base": "Si", "second": "B", "second_percent": 36, "third": null, "third_percent": 0, "fourth": null, "fourth_percent": 0, "nitrogen": 0}, "nominal_atomic_percent": {"B": 12.77, "O": 64.54, "Si": 22.7}, "method": "One cell of this glass, which learned potentials quenched from the melt and DFT then relaxed. One cell's values scatter about the glass's. Springs kept the hot anions from pairing. So fast a quench leaves more disorder than a real glass has, and the composition may really crystallise or unmix. VASP then calculated the cells in r²SCAN+rVV10 at one k-point, without spin. A cell counts as relaxed if no force is over 0.15 eV/Å. A learned potential proposes how the ions follow a strain or a field, and directions in which it slides are pinned. That can leave one cell's modulus a fifth too high. The moduli are Voigt's averages, an upper bound. Neighbours are counted within 1.32 times the cation's usual distance to its three nearest anions, and their means are over the cations. The mean bond length averages each kind of bond's median. The formation energy is from the elements' crystals and molecules, whose runs had their own cutoff and k-meshes, with no correction. The electrons' responses are plain r²SCAN's. The spectrum is of independent electrons on a finer mesh, with the empty bands raised by HSE06's shift. Tauc's line is fitted where α is 30,000 to 200,000 per cm, and no gap is given where it ends well below the cells' lowest transitions. The index is at 633 nm, from ε∞ in a finite field, with that spectrum's dispersion.", "check_against_measurements": {"summary": "Against measurements on dense films and bulk glasses of oxides and oxynitrides, this method's mean error, and its root-mean-square error in a change, were: density 1% low and 5% (45 cases); Young's modulus 18% low and 21% (29 cases); index 1% high and 3% (34 cases); dielectric constant κ 3% low and 37% (76 cases); Tauc gap 13% low and 23% (31 cases, and 1 with no value). Over amorphous materials of all sorts, they were 1% high and 2% for 50 bond lengths, and 1% high and 13% for 53 coordination numbers. No formation energy or thermal conductivity was compared.", "properties": {"density": {"bar": "met", "least_change_taken_as_resolved": "12%"}, "Young's modulus": {"bar": "missed, with an error in a change of 21% (23% among films), against a bar of 11% and 64% for predicting no change", "least_change_taken_as_resolved": "26%"}, "refractive index": {"bar": "missed, with an error in a change of 4.1% among films, against a bar of 3.5% and 19% for predicting no change", "least_change_taken_as_resolved": "7%"}, "dielectric constant κ": {"bar": "missed, with an error in a change of 37% (45% among films), against a bar of 15% and 90% for predicting no change", "least_change_taken_as_resolved": "57%"}, "Tauc gap": {"bar": "missed, with an error in a change of 23%, against a bar of 9% and 39% for predicting no change", "least_change_taken_as_resolved": "26%"}, "mean bond length": {"bar": "missed, with an error in a change of 2.7% among films, against a bar of 2% and 22% for predicting no change", "least_change_taken_as_resolved": "4%"}, "mean coordination number": {"bar": "missed, with an error in a change of 13% (15% among films), against a bar of 10% and 69% for predicting no change", "least_change_taken_as_resolved": "17%"}}}, "atoms_in_the_cell": {"B": 12, "O": 62, "Si": 22}, "density_g_per_cm3": 2.175, "youngs_modulus_gpa": 46.749, "mean_coordination": 3.647, "mean_bond_length_angstrom": 1.547, "formation_energy_ev_per_atom": -2.84, "static_dielectric_constant": 3.768, "refractive_index": 1.478, "tauc_gap_ev": 8.481, "bulk_modulus_gpa": 35.225, "shear_modulus_gpa": 18.278, "electronic_dielectric_constant": 2.162, "hse06_gap_between_levels_at_gamma_ev": 7.458, "failures": [], "structure_from_the_learned_potential": {"cubic_cell_side_angstrom": 11.014, "positions_angstrom": {"B": [[1.195, 7.577, 10.153], [0.55, 9.111, 2.74], [0.785, 6.293, 8.163], [2.617, 0.923, 2.218], [6.586, 9.831, 5.396], [3.52, 2.125, 8.812], [0.754, 0.406, 3.352], [5.459, 3.599, 8.971], [4.535, 2.884, 3.014], [9.342, 5.134, 1.664], [6.804, 5.259, 7.452], [8.493, 8.19, 4.969]], "O": [[5.579, 2.275, 3.635], [3.634, 3.599, 3.741], [4.572, 2.822, 8.283], [4.33, 7.481, 10.609], [9.811, 1.405, 5.834], [0.456, 2.429, 7.761], [0.629, 7.868, 3.266], [4.757, 6.774, 4.453], [8.136, 5.362, 2.254], [0.789, 0.697, 9.968], [8.053, 1.548, 3.781], [10.056, 3.276, 3.999], [6.427, 4.279, 8.313], [5.958, 9.228, 6.456], [6.284, 0.085, 2.322], [4.313, 2.818, 1.64], [3.561, 10.282, 6.4], [2.327, 0.985, 0.909], [10.907, 5.764, 4.583], [0.663, 3.036, 0.113], [5.941, 5.924, 6.634], [3.065, 1.015, 8.193], [1.607, 7.012, 8.977], [8.877, 8.117, 0.449], [9.555, 10.414, 10.561], [3.447, 5.063, 0.26], [4.629, 9.963, 0.46], [10.385, 5.915, 2.059], [3.927, 7.592, 6.777], [10.147, 4.164, 6.448], [2.901, 2.52, 9.957], [3.604, 4.903, 5.989], [7.598, 9.195, 4.71], [1.824, 7.248, 0.301], [9.475, 1.945, 10.2], [3.74, 0.316, 2.636], [10.447, 0.671, 3.446], [6.291, 7.218, 2.306], [8.127, 5.591, 7.43], [10.075, 0.27, 8.111], [1.681, 1.384, 3.133], [7.175, 6.317, 10.949], [1.192, 10.121, 3.38], [1.219, 0.416, 6.366], [4.499, 9.336, 8.742], [3.633, 6.912, 2.107], [4.747, 9.076, 3.047], [10.17, 4.223, 9.204], [5.701, 4.848, 1.566], [10.872, 9.407, 1.606], [8.43, 7.655, 8.905], [0.148, 8.431, 10.158], [1.403, 3.703, 5.159], [9.119, 7.604, 3.894], [10.576, 6.736, 7.75], [8.791, 7.868, 6.258], [6.585, 8.811, 10.259], [6.214, 0.07, 4.98], [3.283, 2.052, 5.835], [1.193, 5.021, 7.843], [5.458, 3.592, 10.332], [9.41, 4.192, 0.688]], "Si": [[10.146, 9.081, 0.222], [10.179, 3.358, 10.58], [3.31, 6.654, 0.551], [4.661, 4.042, 0.634], [6.551, 0.98, 3.665], [9.565, 1.742, 4.263], [4.464, 9.116, 7.11], [10.455, 6.793, 3.44], [8.985, 6.952, 7.563], [4.85, 7.47, 3.011], [4.872, 10.337, 2.034], [10.901, 4.227, 5.012], [10.97, 3.962, 7.817], [2.816, 0.696, 6.629], [10.898, 1.1, 6.986], [3.012, 3.559, 5.236], [1.659, 1.817, 10.738], [6.85, 5.946, 1.49], [10.205, 0.578, 9.7], [7.756, 7.717, 10.36], [4.98, 8.924, 10.249], [4.506, 6.275, 5.973]]}}, "structure_relaxed_by_dft": {"cubic_cell_side_angstrom": 10.991, "positions_angstrom": {"B": [[1.183, 7.569, 10.135], [0.568, 9.106, 2.727], [0.801, 6.289, 8.135], [2.624, 0.934, 2.231], [6.56, 9.816, 5.388], [3.519, 2.102, 8.796], [0.779, 0.429, 3.351], [5.467, 3.577, 8.948], [4.529, 2.88, 3.0], [9.32, 5.122, 1.668], [6.802, 5.245, 7.432], [8.479, 8.189, 4.958]], "O": [[5.583, 2.282, 3.616], [3.633, 3.6, 3.728], [4.577, 2.793, 8.267], [4.313, 7.456, 10.591], [9.785, 1.419, 5.815], [0.452, 2.422, 7.751], [0.645, 7.864, 3.259], [4.758, 6.754, 4.454], [8.112, 5.34, 2.264], [0.774, 0.683, 9.952], [8.043, 1.542, 3.762], [10.033, 3.284, 3.971], [6.434, 4.259, 8.29], [5.934, 9.206, 6.446], [6.285, 0.073, 2.318], [4.289, 2.797, 1.627], [3.54, 10.248, 6.375], [2.29, 0.956, 0.929], [10.898, 5.764, 4.577], [0.662, 3.024, 0.116], [5.919, 5.922, 6.646], [3.039, 1.003, 8.168], [1.616, 7.002, 8.964], [8.853, 8.09, 0.462], [9.509, 10.395, 10.542], [3.422, 5.041, 0.246], [4.613, 9.935, 0.467], [10.36, 5.912, 2.058], [3.897, 7.571, 6.769], [10.127, 4.158, 6.43], [2.905, 2.488, 9.95], [3.595, 4.887, 5.98], [7.564, 9.176, 4.693], [1.804, 7.236, 0.312], [9.451, 1.954, 10.158], [3.753, 0.333, 2.64], [10.445, 0.681, 3.44], [6.272, 7.205, 2.3], [8.123, 5.588, 7.386], [10.046, 0.259, 8.087], [1.706, 1.415, 3.159], [7.154, 6.283, 10.931], [1.223, 10.121, 3.35], [1.204, 0.414, 6.334], [4.483, 9.318, 8.726], [3.62, 6.88, 2.11], [4.72, 9.056, 3.052], [10.171, 4.241, 9.186], [5.667, 4.83, 1.574], [10.847, 9.399, 1.603], [8.42, 7.62, 8.896], [0.134, 8.42, 10.135], [1.397, 3.685, 5.146], [9.112, 7.602, 3.888], [10.57, 6.731, 7.718], [8.785, 7.886, 6.251], [6.565, 8.774, 10.237], [6.194, 0.083, 4.978], [3.277, 2.043, 5.816], [1.211, 5.014, 7.808], [5.454, 3.587, 10.31], [9.389, 4.185, 0.689]], "Si": [[10.111, 9.066, 0.228], [10.159, 3.363, 10.555], [3.288, 6.63, 0.553], [4.639, 4.024, 0.626], [6.54, 0.979, 3.656], [9.549, 1.75, 4.243], [4.441, 9.092, 7.097], [10.446, 6.793, 3.435], [8.981, 6.947, 7.54], [4.833, 7.45, 3.012], [4.866, 10.312, 2.038], [10.881, 4.225, 4.994], [10.958, 3.963, 7.795], [2.802, 0.687, 6.601], [10.867, 1.099, 6.966], [3.007, 3.55, 5.219], [1.653, 1.796, 10.727], [6.826, 5.921, 1.498], [10.169, 0.576, 9.676], [7.738, 7.682, 10.346], [4.961, 8.899, 10.231], [4.492, 6.259, 5.972]]}}, "run_times": ["melt and quench on the learned potential PET-MAD-S 1.6 (with VASP's single points, to correct its pressure), 6 runs (96 to 104 atoms): 3,154 to 7,059 s each on 4 vCPUs (AMD EPYC, Intel Xeon).", "r²SCAN+rVV10 relaxation in VASP, 6 runs (96 to 104 atoms): 318 to 580 s each on 16 vCPUs (AMD EPYC).", "r²SCAN response to a field in VASP, 4 runs (96 to 104 atoms): 840 to 1,787 s each on 16 vCPUs (AMD EPYC).", "r²SCAN response to a field in VASP (again, by damped steps, as the Born charges had missed their sum rule), 4 runs (96 to 104 atoms): 1,014 to 2,680 s each on 16 vCPUs (AMD EPYC, Intel Xeon).", "r²SCAN+rVV10 force constants in VASP, 4 runs (96 to 104 atoms): 295 to 624 s each on 16 vCPUs (AMD EPYC).", "r²SCAN+rVV10 elastic constants in VASP, 6 runs (96 to 104 atoms): 568 to 901 s each on 16 vCPUs (AMD EPYC, Intel Xeon).", "HSE06 levels in VASP, 4 runs (96 to 104 atoms): 101 to 163 s each on 16 vCPUs (AMD EPYC, Intel Xeon).", "r²SCAN optical spectrum in VASP, 4 runs (96 to 104 atoms): 380 to 690 s each on 16 vCPUs (AMD EPYC, Intel Xeon)."]}